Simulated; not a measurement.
{"formula": "CdSe", "space_group": "P6_3mc", "property": "the elastic constants, and the bulk, shear and Young's moduli", "method": {"name": "small strains, starting from the crystal as relaxed in AM05", "program": "VASP 6.6.1", "run_in": "AM05", "as_run": ["VASP strained the relaxed crystal, in AM05."], "in_general": "The cell is strained slightly along each independent direction, its atoms are relaxed, and the elastic constants are read from the stresses, in the ground state's own method and magnetic order. The moduli are Hill's means for a dense polycrystal at 0 K. They say how a perfect crystal gives at first, and nothing of when it yields or breaks. Our DFT code, VASP or ABINIT gives the forces and stresses, and our own scripts fit the constants to them. Outside our DFT code they also relax the atoms, and they correct VASP's stress for its cutoff."}, "notes": ["VASP strained the relaxed crystal, in AM05."], "values": {"bulk_modulus_in_GPa": 49, "shear_modulus_in_GPa": 16, "Young's_modulus_in_GPa": 43}, "structure": {"cell": {"a": 4.318, "c": 7.044}, "sites": [["Cd", "2b", "1/3", "2/3", 0], ["Se", "2b", "1/3", "2/3", 0.3759]], "relaxed_in": "AM05", "starting_structure": "a measured one from the Crystallography Open Database"}, "notes_on_the_results": {"notes": ["Elastic constants in GPa (atoms relaxed under strains of about 1%, x along a and y in the plane of a and b): C₁₁ = 71.8, C₁₂ = 40.7, C₁₃ = 34.0, C₃₃ = 80.3, C₄₄ = 13.7.", "A polycrystal, by Hill's mean: bulk modulus 49.1 GPa, shear modulus 16.0 GPa, Young's modulus 43.2 GPa, Poisson's ratio 0.35."]}, "run_times": {"this_calculation": ["The learned potential PET-OMat, finite-difference Hessian to precondition DFT's relaxation, 5 runs (4 atoms): 9 to 10 s each on 4 vCPUs (AMD EPYC), summing to 49 s.", "VASP, AM05 relaxation in a fixed cell for the elastic constants, 5 runs (4 atoms, 600 k-points): from 29 s (2 steps) to 1.8 min (3 steps) on 16 vCPUs (AMD EPYC), summing to 5.2 min.", "Together these used 87 vCPU-minutes."]}}